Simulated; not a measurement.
{"formula": "Mg2FeWO6", "space_group": "P2_1/c", "property": "magnetic ground state among collinear orders", "method": {"name": "r²SCAN+U (U = 2.5 eV on Fe and 3 eV on W)", "program": "dft", "known_error": "On oxides and halides with a U in our tests, it told rightly whether a magnet has a net moment or is an antiferromagnet in 158 of 184, missed measured ordered moments by 0.3 μB on average, and gave an order to 10 of 11 that really have none. Its competing phases and elements may have used one too. Put on one zero, their energies agreed within 0.13 meV per atom in nine of ten, but about one magnetic run in fifty ended in another state."}, "notes": ["The moments are spins alone, and a site's is that within a sphere whose radius is about 0.4 of its atom's shortest bond.", "The values with spin–orbit coupling rest on a further run, with no atom moved and the spins started along c. All the others leave it out.", "In our tests on oxides, the gap in r²SCAN with a U missed measured ones by 0.5 eV on average, and was about as often too wide as too narrow."], "caution": "Some of these results are doubtful; see the notes after them.", "values": {"magnetic_order": "antiferromagnetic", "kind_of_order_is_decided_in_this_method": true, "net_moment_μB_per_formula_unit": 0.0, "site_moments_μB": {"Fe": [3.36, -3.36]}, "with_spin_orbit": {"sizes_of_spin_moments_μB": {"Fe": 3.36}}, "without_it_on_the_same_k_points": {"sizes_of_spin_moments_μB": {"Fe": 3.36}}, "list_of_orders": [{"order": "the ground state's order (spins opposed in all of the Fe–Fe pairs at 5.14 Å, none at 5.27 Å and half at 5.36 Å)", "energy_meV_per_magnetic_atom": -5.5}, {"order": "spins opposed in none of the Fe–Fe pairs at 5.14 Å, all at 5.27 Å and half at 5.36 Å", "energy_meV_per_magnetic_atom": -3.6}, {"order": "spins opposed in all of the Fe–Fe pairs at 5.14 Å, all at 5.27 Å and half at 5.36 Å", "energy_meV_per_magnetic_atom": -2.1}, {"order": "spins opposed in none of the Fe–Fe pairs at 5.14 Å, none at 5.27 Å and half at 5.36 Å", "energy_meV_per_magnetic_atom": -1.6}, {"order": "parallel spins", "energy_meV_per_magnetic_atom": 0}]}, "structure": {"cell": {"a": 5.136, "b": 5.269, "c": 9.315, "beta": 123.26}, "sites": [["Mg", "4e", 0.2281, 0.0417, 0.7265], ["Fe", "2a", 0, 0, 0], ["W", "2d", 0.5, 0, 0.5], ["O", "4e", 0.147, 0.0982, 0.2771], ["O", "4e", 0.2257, 0.6765, 0.0444], ["O", "4e", 0.438, 0.2051, 0.0984]], "relaxed_in": "r²SCAN+U (U = 2.5 eV on Fe and 3 eV on W)", "starting_structure": "a calculated one from the Materials Project"}, "ground_state": {"method": "r²SCAN+U", "program": "dft", "energy_above_hull_meV_per_atom": 67}, "notes_on_the_results": {"notes": ["By their coarse meshes of k-points, the list's energies can be several meV off.", "Another structure of this formula, one from the Materials Project in space group P1, lies 37 meV per atom below the crystal.", "The lowest calculated mixture of competing phases rests on the fitted energy of Fe, with which that metal's compounds are usually off by 0.1 eV for each of its atoms, and seldom by over 0.3. Alloys and other metal-rich compounds of Fe are left out in r²SCAN+U, and one of them might lower the mixture.", "Spins are opposed in all of the Fe–Fe pairs at 5.14 Å and in none at 5.27 Å. The spins form alternating (1 0 −2) layers, 4.3 Å apart.", "This is the lowest state found from nine collinear starts. The list's distances and energies, per Fe, are from rougher runs with fewer k-points, on the structure relaxed from parallel spins. With the full k-points, and relaxed only where that promised a gain, this state lies 5.5 meV per Fe below parallel spins. Relaxing this order promised next to no gain, so its structure is the one to which the parallel start relaxed. The list leaves out further states, from −1.4 up.", "The electrons with a U may settle in several states, and this is the lowest that a search found in this cell."]}}